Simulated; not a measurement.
{"formula": "C6H18FeHgN4Sb2Se5", "space_group": "P-1", "property": "refractive index and optical absorption", "method": {"name": "r²SCAN+rVV10 by independent particles, moved to HSE06's gap, without excitons, local fields, phonons or spin–orbit coupling", "program": "dft", "known_error": "We have no test on magnets, and in our tests on 54 other crystals with direct gaps over 1.2 eV, it missed the refractive index measured below the gap by 3% on average."}, "notes": ["HSE06 can open a false gap in a magnetic chalcogenide, pnictide or intermetallic compound of V, Cr, Fe, Co or Ni that is really a metal, or make a real gap far too wide: in one of our tests three times the measured one.", "The onsets share the error of HSE06's gap. In our tests on 44 magnetic insulators of 3d metals, HSE06 missed the measured gap, mostly an edge of absorption, by 0.7 eV on average, and was usually too wide.", "Coordinates of k are in the reciprocal axes of the conventional cell.", "The remaining notes are on the crystal's structure and ground state.", "Without a U, the gap in r²SCAN+rVV10 of a compound with moments on an open d shell can be several times too narrow.", "r²SCAN+rVV10 can choose the wrong magnetic order, or give one to a crystal that really has none."], "structure": {"cell": {"a": 7.475, "b": 10.574, "c": 12.613, "alpha": 69.1, "beta": 79.83, "gamma": 88.03}, "sites": [["N", "2i", 0.0069, 0.2652, 0.2767], ["N", "2i", 0.1735, 0.9574, 0.2362], ["N", "2i", 0.2125, 0.2252, 0.0806], ["N", "2i", 0.4811, 0.2258, 0.2086], ["H", "2i", -0.0053, 0.1133, 0.0711], ["H", "2i", 0.0384, 0.9294, 0.265], ["H", "2i", 0.0522, 0.3514, 0.2845], ["H", "2i", 0.0366, 0.3661, -0.0143], ["H", "2i", 0.0928, 0.777, 0.6532], ["H", "2i", 0.1465, 0.7848, 0.8264], ["H", "2i", 0.1577, 0.612, 0.8403], ["H", "2i", 0.1597, 0.903, 0.0901], ["H", "2i", 0.1637, 0.4263, 0.0651], ["H", "2i", 0.1769, 0.143, 0.9538], ["H", "2i", 0.2451, 0.8774, 0.2789], ["H", "2i", 0.3644, 0.9821, 0.088], ["H", "2i", 0.3637, 0.6463, 0.9522], ["H", "2i", 0.3997, 0.3468, 0.9332], ["H", "2i", 0.4319, 0.4184, 0.0996], ["H", "2i", 0.4312, 0.8512, 0.79], ["H", "2i", 0.4724, 0.1847, 0.0085], ["H", "2i", 0.4805, 0.7287, 0.7394], ["Hg", "2i", 0.1599, 0.3333, 0.72], ["Fe", "2i", 0.219, 0.1321, 0.2748], ["Sb", "2i", 0.2985, 0.5732, 0.3777], ["Sb", "2i", 0.4274, 0.1709, 0.5342], ["C", "2i", 0.0671, 0.6975, 0.8312], ["C", "2i", 0.0884, 0.3384, 0.0672], ["C", "2i", 0.143, 0.1189, 0.0473], ["C", "2i", 0.2165, 0.9832, 0.1112], ["C", "2i", 0.3988, 0.2714, 0.0199], ["C", "2i", 0.495, 0.3269, 0.091], ["Se", "2i", 0.127, 0.3421, 0.4966], ["Se", "2i", 0.164, 0.6143, 0.1924], ["Se", "2i", 0.252, 0.0028, 0.4785], ["Se", "2i", 0.3176, 0.0887, 0.7555], ["Se", "2i", 0.4027, 0.5267, 0.6858]], "relaxed_in": "r²SCAN+rVV10", "starting_structure": "a measured one from the Crystallography Open Database"}, "values": {"refractive_index_at_long_wavelengths": 2.31, "electronic_permittivity": 5.35, "refractive_index_at_589_nm": 2.51, "refractive_index_at_589_nm_by_polarisation": {"at 62° from c": 2.37, "at 28° from c": 2.41, "at 41° from a": 2.75}, "birefringence_at_long_wavelengths": 0.252, "birefringence_at_589_nm": 0.377, "abbe_number": null, "onset_of_direct_absorption_at_1_per_μm_eV": 2.44, "onset_above_band_gap_eV": 0.25, "onset_of_direct_absorption_at_10_per_μm_eV": 2.97, "direct_absorption_at_589_nm_per_μm": 0, "efficiency_of_an_ideal_solar_cell_0.5_μm_thick_by_direct_absorption_percent": 12.3}, "ground_state": {"method": "r²SCAN+rVV10", "program": "dft", "energy_above_hull_meV_per_atom": 80, "magnetic_order": "antiferromagnetic"}, "notes_on_the_results": {"notes": ["Every transition is moved up by 1.13 eV, which makes the least direct gap 2.20 eV, as in HSE06. That is also its band gap, to within 0.02 eV.", "The transition across r²SCAN+rVV10's least direct gap, at a point near k = (0.33, 0, 0.33), is forbidden or nearly so: its Kane energy 2|p|²/m is under 0.01 eV. The first transition at that point whose mean Kane energy is 1 eV or more lies 1.76 eV higher.", "Some polarisation reaches 1 per μm at 2.20 eV, and at 3.08 eV all of them do, a spread of 0.88 eV. The first polarisation lies at 35° from c and the last at 44° from c, 79° apart. In between, the strongest absorption falls back to 0.00 per μm, at 2.32 eV.", "Up to 9 eV, the mean ε₂, smoothed by 0.1 eV, has peaks of 6.1 at 4.6 eV and 4.9 at 6.8 eV.", "The mean index rises by 0.1955 from 656 to 486 nm, for an Abbe number of 7.7, which doesn't count, since the crystal absorbs at or near those wavelengths.", "Sunlight (AM1.5G) offers 10.7 mA/cm² above the band gap of 2.19 eV, of which a film 500 nm thick on a mirror, with no reflection at its front, absorbs 7.1. With only the radiative loss of a perfect absorber with that gap, a film's efficiency would be 12.3%. That is as uncertain as the absorption near the edge.", "The shift exceeds the gap that it corrects, so the strength of the absorption near the edge is uncertain. Where that absorption is strong, the index is uncertain too, even at long wavelengths. In a magnet one shift for all transitions is crude, and those within an ion's own shell, which colour many such crystals, are missing. Local fields would lower the index and the absorption most for light polarised perpendicular to its layers. In our tests on four layered semiconductors, that index less the one within the layers was 0.2 to 0.6 too high, so a large birefringence may be half the real one, and a small one many times too small or of the wrong sign. If p, d or f levels of Hg and Sb form a band edge, spin–orbit coupling mixes them, which can brighten a weak or forbidden transition, though not one that parity forbids, and can shrink the spread between polarisations."]}, "run_times": {"this_property": ["HSE06 single point with band energies (74 atoms, 6 k-points, bands at 9 k-points, spin-polarised): 4.5 min on 32 vCPUs (Intel Xeon).", "r²SCAN+rVV10 single point with independent-particle optics (74 atoms, 48 k-points, 421 bands, k·p interpolation between the k-points, spin-polarised): 19 min on 16 vCPUs (Intel Xeon).", "r²SCAN+rVV10 single point with independent-particle optics (74 atoms, 48 k-points, 1 k-point for the optics, 102 empty bands, spin-polarised): 15 min on 16 vCPUs (Intel Xeon).", "Together these used 11 vCPU-hours."]}}